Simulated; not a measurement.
{"formula": "CoPd2Se2", "space_group": "Ibam", "property": "Bader charges", "method": {"name": "r²SCAN, with Bader's analysis of the density", "program": "our DFT code", "known_error": "In our tests on over 100 crystals, our DFT code's and VASP's mean charges of an element differed by 0.01 e in the median, and by about 0.3 e at most, in perchlorates, where our DFT code's match a calculation with all the electrons."}, "notes": ["A Bader charge is not an oxidation state: in a salt it's usually smaller, and in an alloy it also counts how the atoms share the space.", "Our own script averages the atoms' charges, and gives any maximum of the density on a bond between two like atoms of a non-metal or metalloid to those atoms.", "Electrons between the atoms, as in an electride, count as an atom's unless the density has a maximum there.", "The remaining notes are on the crystal's structure and ground state.", "r²SCAN can give a metal moments that are too large, or that the real one lacks, and can choose the wrong order.", "r²SCAN puts the magnetic metals Cr, Fe and Co too low in energy beside many of their compounds, so this crystal's energy above the hull may be too high."], "caution": "The crystal's structure or ground state is in some doubt; see the notes after the results.", "values": {"mean_charges_e": {"Co": 0.37, "Pd": 0.1, "Se": -0.28}, "mean_basin_volumes_Å3": {"Co": 10.5, "Pd": 16.3, "Se": 18.5}}, "structure": {"cell": {"a": 6.036, "b": 10.611, "c": 5}, "sites": [["Co", "4a", 0, 0, 0.25], ["Pd", "8j", 0.122, 0.3868, 0], ["Se", "8j", 0.2122, 0.141, 0]], "relaxed_in": "r²SCAN", "starting_structure": "a calculated one from the Materials Project"}, "ground_state": {"method": "r²SCAN", "program": "our DFT code", "energy_above_hull_meV_per_atom": 62, "magnetic_order": "antiferromagnetic"}, "notes_on_the_results": {"notes": ["The remaining notes are on the crystal's structure and ground state.", "A non-collinear magnetic order, of which none was calculated, is likely to be lower.", "In its magnetic order, a distortion shifts atoms by up to 0.01 Å, which is averaged out in the structure that is given."]}, "run_times": {"this_property": ["Our DFT code, r²SCAN single point with Bader charges (20 atoms, 300 k-points, spin-polarised): 2.8 min on 16 vCPUs (AMD EPYC)."]}}